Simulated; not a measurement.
{"formula": "NdAlO3", "space_group": "R-3c", "property": "relaxed structure and ground state", "method": {"name": "PBEsol", "program": "our DFT code", "in_general": "The crystal is relaxed with density functional theory in our DFT code, a plane-wave PAW code, using PBEsol, a GGA functional, with spin. DFT starts from a learned potential's guess (PET-MAD or PET-OMat) where that lies near the starting structure, and from the starting structure too where the guess goes far. A few collinear magnetic orders are tried wherever a moment survives, and the relaxation keeps the starting symmetry unless such an order lowers it. All this is at 0 K, for perfectly ordered crystals, without zero-point energy, spin–orbit coupling, a Hubbard U or long-range dispersion forces.", "caveats": ["Holding 4f in the core can leave false steps in formation energy against La and Lu, which keep it in the valence. We haven't measured them in PBEsol. A frozen 4f shell overstates the lanthanides' contraction. In our r²SCAN tests against measured cells, insulators' volumes were typically 2% too large with Pr or Nd and 1 to 2% too small with Dy to Tm, against 0.5% too large with Y, La or Lu.", "Our PAW files hold the 4f electrons of Nd in the core, as those of a trivalent ion, so its 4f moments and levels are left out unless a method treats that shell by name."]}, "notes": ["Nd is calculated as trivalent, with its 4f electrons held in the core, so their moment and levels are left out. Its PAW file is pslibrary's, regenerated by Quantum ESPRESSO 7.5's atomic code with an added f projector that was set by agreement with VASP.", "Holding 4f in the core can leave false steps in formation energy against La and Lu, which keep it in the valence. We haven't measured them in PBEsol. A frozen 4f shell overstates the lanthanides' contraction. In our r²SCAN tests against measured cells, insulators' volumes were typically 2% too large with Pr or Nd and 1 to 2% too small with Dy to Tm, against 0.5% too large with Y, La or Lu."], "structure": {"cell": {"a": 5.328, "c": 12.863}, "sites": [["Nd", "6a", 0, 0, 0.25], ["Al", "6b", 0, 0, 0], ["O", "18e", 0.4482, 0, 0.25]], "relaxed_in": "PBEsol", "starting_structure": "a calculated one from the Materials Project", "before_relaxation": {"space_group": "R-3c", "cell": {"a": 5.331, "c": 12.89}, "sites": [["Nd", "6a", 0, 0, 0.25], ["Al", "6b", 0, 0, 0], ["O", "18e", 0.4509, 0, 0.25]]}}, "values": {"volume_Å3_per_atom": 10.54, "density_g_per_cm3": 6.91, "formation_energy_eV_per_atom": -3.346, "band_gap_eV": 4.3, "least_direct_gap_eV": 4.3, "magnetic_order_without_4f_moments": "none"}, "notes_on_the_results": {"notes": ["Relaxed NdAlO₃: space group R-3c, 10 atoms in the primitive cell, 10.54 Å³ per atom, 6.91 g/cm³", "Neighbours: Nd has 12 O (3 at 2.39, 6 at 2.65 and 3 at 2.94 Å) [distorted NdO₁₂ cuboctahedron]. Al has 6 O at 1.89 Å [AlO₆ octahedron]. O has 2 Al at 1.89 Å (163° apart) and 4 Nd (1 at 2.39, 2 at 2.65 and 1 at 2.94 Å). The shortest Nd–Al distance is 3.22 Å, Nd–Nd 3.75 Å and Al–Al 3.75 Å.", "Formation energy: −3.346 eV per atom, from double hcp Nd (space group P6_3/mmc), fcc Al (space group Fm-3m) and O₂ molecules.", "Magnetism: no moments survive from a start with parallel spins. Nd's 4f moment is left out, since its 4f electrons are held in the core.", "Band gap (PBEsol): 4.30 eV, direct, at Γ."]}, "run_times": {"this_calculation": ["Our DFT code, PBEsol single point, 2 runs (10 atoms): 2 s (108 k-points, spin-polarised) and 2 s (7×7×7 k-mesh) on 4 vCPUs (AMD EPYC).", "Our DFT code, PBEsol relaxation (10 atoms, 108 k-points, 6 steps): 5 s on 4 vCPUs (AMD EPYC).", "Our DFT code, PBEsol single point with band energies, 2 runs (10 atoms, 108 k-points): 1 s (bands at 8 k-points) and 2 s (bands at 65 k-points) on 4 vCPUs (AMD EPYC).", "Together these used 48 vCPU-seconds."]}}